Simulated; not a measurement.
{"formula": "Ca2TiRh4As3", "space_group": "P-4m2", "property": "relaxed structure and formation energy", "method": {"name": "r²SCAN", "program": "dft", "known_error": "On compounds other than oxides and halides in our tests, it missed measured formation enthalpies by 0.06 eV per atom and volumes by 1.6% on average. Its competing phases and elements may have used any of our builds. Put on one zero, their energies agreed within 0.13 meV per atom in nine of ten, but about one magnetic run in fifty ended in another state."}, "notes": ["A learned potential took the relaxation's first steps, and DFT finished it. No distortion of lower symmetry was looked for, except any that an order of spins or orbitals brings, so the crystal may be unstable against one.", "The hull is built from a list of measured and predicted phases of these elements, in the same method. Most of those were relaxed by a learned potential and then loosely by DFT, which in a few left the potential's cell as it was.", "In our tests the cohesive energies of 22 transition metals missed by 0.4 eV per atom on average, and a compound carries its elements' errors in proportion.", "The states at the Fermi level are averaged over about 0.1 eV.", "A label such as Rh1 counts that element's sites, in the structure's order.", "Our list of phases has no other structure of this formula, so none was compared."], "values": {"formation_energy_eV_per_atom": -0.921, "energy_above_hull_meV_per_atom": 51, "cohesive_energy_eV_per_atom": 4.84, "band_gap_eV": 0.0, "states_at_fermi_level_per_eV_per_atom": 0.48, "unenhanced_sommerfeld_coefficient_mJ_per_K2_per_mol_of_atoms": 1.13, "density_g_per_cm3": 7.18, "volume_Å3_per_atom": 17.67, "magnetic_order": "none", "dimensions_of_bonding": 3, "is_polar": false, "nearest_neighbours_Å": {"Rh–As": 2.44, "Ti–Rh": 2.52, "Ca–As": 3.08}, "neighbours": {"Ca": "6 As (4 at 3.08 and 2 at 3.46 Å), 8 Rh (4 at 3.15 and 4 at 3.28 Å) and 2 Ti at 3.46 Å [CaAs₆ trigonal prism; 1 more As at 4.03 Å]", "Ti": "4 Rh at 2.52 Å and 4 As at 2.86 Å", "Rh1 and Rh2": "4 As at 2.49 Å and 4 Rh at 2.86 Å [RhAs₄ tetrahedron]", "Rh3": "3 As (1 at 2.44 and 2 at 2.52 Å), 2 Ti at 2.52 Å and 4 Ca at 3.15 Å", "As1": "4 Rh at 2.52 Å, 4 Ti at 2.86 Å and 4 Ca at 3.46 Å", "As2": "5 Rh (1 at 2.44 and 4 at 2.49 Å) and 4 Ca at 3.08 Å"}, "lowest_mixture_of_other_formulas": [{"formula": "Ca5Rh19As12", "space_group": "P-62m", "share_of_atoms": 0.37, "formation_energy_eV_per_atom": -0.804, "structure_is_by_analogy": true}, {"formula": "Ti2Rh5As", "space_group": "Pbam", "share_of_atoms": 0.279, "formation_energy_eV_per_atom": -0.81, "structure_is_from": "Alexandria"}, {"formula": "Ca4As3", "space_group": "Pbam", "share_of_atoms": 0.26, "formation_energy_eV_per_atom": -1.372, "structure_is_from": "the Materials Project"}, {"formula": "TiRhAs", "space_group": "F-43m", "share_of_atoms": 0.091, "formation_energy_eV_per_atom": -1.013, "structure_is_from": "OQMD"}], "energy_above_that_mixture_meV_per_atom": 51}, "structure": {"cell": {"a": 4.051, "c": 10.766}, "sites": [["Ca", "2g", 0, 0.5, 0.2601], ["Ti", "1a", 0, 0, 0], ["Rh", "1c", 0.5, 0.5, 0.5], ["Rh", "1d", 0, 0, 0.5], ["Rh", "2g", 0, 0.5, 0.8611], ["As", "1b", 0.5, 0.5, 0], ["As", "2g", 0, 0.5, 0.6344]], "relaxed_in": "r²SCAN", "before_relaxation": {"source": "a calculated one from the Alexandria database", "space_group": "P-4m2", "cell": {"a": 4.079, "c": 10.867}, "sites": [["Ca", "2g", 0, 0.5, 0.2591], ["Ti", "1a", 0, 0, 0], ["Rh", "1c", 0.5, 0.5, 0.5], ["Rh", "1d", 0, 0, 0.5], ["Rh", "2g", 0, 0.5, 0.861], ["As", "1b", 0.5, 0.5, 0], ["As", "2g", 0, 0.5, 0.6346]]}}, "notes_on_the_results": {"notes": ["Through its 6 As, Ca shares faces with 2 Ca, edges with 2 Ca, 2 Ti and 9 Rh, and corners with 8 Ca (Ca–As–Ca 131 to 137°), 4 Ti and 10 Rh. Through its 4 As, Ti shares edges with 4 Ca, 4 Ti and 4 Rh, and corners with 8 Ca, 4 Ti (Ti–As–Ti 180°) and 8 Rh. Through their 4 As, Rh1 and Rh2 each share edges with 4 Ca and 4 Rh, and corners with 8 Ca and 8 Rh (Rh–As–Rh 109 to 126°). Through its 3 As, Rh3 shares edges with 5 Ca and 2 Ti, and corners with 2 Ca, 4 Ti and 10 Rh (Rh–As–Rh 107 to 126°).", "The formation energy is relative to fcc Ca, ω-Ti (lower in r²SCAN than its usual form), fcc Rh and black As (not its usual form).", "The TiRhAs in the mixture lies 53 meV per atom below a measured form, which is in space group Pnma (COD 1008991).", "No lower state came from starting with parallel or opposed spins."]}, "run_times": {"relaxation_and_ground_state": ["The learned potential PET-MAD, first guess at the structure, which DFT may not use (10 atoms): 14 s on 4 vCPUs (AMD EPYC).", "r²SCAN single point, 8 runs (10 atoms): from 11 s (196 k-points, light settings) to 25 s (196 k-points, spin-polarised, light settings) on 4 vCPUs (AMD EPYC), summing to 2.3 min.", "r²SCAN single point, 3 runs (20 atoms, spin-polarised, light settings): from 21 s (100 k-points) to 29 s (128 k-points) on 16 vCPUs (AMD EPYC), summing to 72 s.", "r²SCAN relaxation (10 atoms, 256 k-points, 6 steps): 10 s on 16 vCPUs (AMD EPYC).", "r²SCAN single point with band energies (10 atoms, 256 k-points, bands at 126 k-points): 11 s on 16 vCPUs (AMD EPYC).", "Together these used 35 vCPU-minutes."]}}